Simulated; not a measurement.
{"formula": "WMnNi2", "space_group": "I4/mmm", "property": "relaxed structure and formation energy", "method": {"name": "r²SCAN", "program": "dft", "known_error": "On magnetic metals in our tests, it missed measured formation enthalpies by 0.08 eV per atom and volumes by 2% on average. Its competing phases and elements may have used any of our builds. Put on one zero, their energies agreed within 0.13 meV per atom in nine of ten, but about one magnetic run in fifty ended in another state."}, "notes": ["A learned potential took the relaxation's first steps, and DFT finished it. No distortion of lower symmetry was looked for, except any that an order of spins or orbitals brings, so the crystal may be unstable against one.", "The values with spin–orbit coupling rest on a further run, with no atom moved and the spins started along c. All the others leave it out.", "The hull is built from a list of measured and predicted phases of these elements, in the same method. Most of those were relaxed by a learned potential and then loosely by DFT, which in a few left the potential's cell as it was.", "In our tests the cohesive energies of 22 transition metals missed by 0.4 eV per atom on average, and a compound carries its elements' errors in proportion.", "The states at the Fermi level are averaged over about 0.1 eV.", "The formation energy is relative to bcc W, antiferromagnetic δ-Mn (lower in r²SCAN than its usual form) and ferromagnetic fcc Ni.", "Our list of phases has no other structure of this formula, so none was compared.", "r²SCAN can give a metal moments that are too large, or that the real one lacks, and can choose the wrong order."], "values": {"formation_energy_eV_per_atom": 0.006, "energy_above_hull_meV_per_atom": 180, "cohesive_energy_eV_per_atom": 5.12, "band_gap_eV": 0.0, "states_at_fermi_level_per_eV_per_atom": 0.56, "unenhanced_sommerfeld_coefficient_mJ_per_K2_per_mol_of_atoms": 1.32, "density_g_per_cm3": 12.2, "volume_Å3_per_atom": 12.11, "magnetic_order": "ferrimagnetic", "kind_of_order_is_decided_in_this_method": true, "net_moment_μB_per_formula_unit": 2.29, "formation_energy_with_spin_orbit_eV_per_atom": 0.012, "band_gap_with_spin_orbit_eV": 0.0, "states_at_fermi_level_with_spin_orbit_per_eV_per_atom": 0.57, "dimensions_of_bonding": 3, "is_polar": false, "nearest_neighbours_Å": {"Ni–Ni": 2.55, "W–Mn": 2.55}, "neighbours": {"W": "4 Mn at 2.55 Å and 8 Ni at 2.59 Å [cuboctahedron]", "Mn": "4 W at 2.55 Å and 8 Ni at 2.59 Å [cuboctahedron]", "Ni": "4 Ni at 2.55 Å, 4 W at 2.59 Å and 4 Mn at 2.59 Å [cuboctahedron]"}, "shortest_distances_of_other_pairs_Å": {"W–W": 3.6, "Mn–Mn": 3.6}, "lowest_mixture_of_other_formulas": [{"formula": "MnNi3", "space_group": "Pm-3m", "share_of_atoms": 0.5, "formation_energy_eV_per_atom": -0.203, "structure_is_from": "the Materials Project"}, {"formula": "MnNi", "space_group": "Pm-3m", "share_of_atoms": 0.25, "formation_energy_eV_per_atom": -0.292, "structure_is_from": "the Materials Project"}, {"formula": "W", "share_of_atoms": 0.25}], "energy_above_that_mixture_meV_per_atom": 180}, "structure": {"cell": {"a": 3.604, "c": 7.463}, "sites": [["W", "2a", 0, 0, 0], ["Mn", "2b", 0, 0, 0.5], ["Ni", "4d", 0, 0.5, 0.25]], "relaxed_in": "r²SCAN", "before_relaxation": {"source": "a calculated one from the Alexandria database", "space_group": "I4/mmm", "cell": {"a": 3.606, "c": 7.55}, "sites": [["W", "2a", 0, 0, 0], ["Mn", "2b", 0, 0, 0.5], ["Ni", "4d", 0, 0.5, 0.25]]}}, "run_times": {"relaxation_and_ground_state": ["The learned potential PET-OMat, first guess at the structure, which DFT may not use (4 atoms): 7 s on 4 vCPUs (AMD EPYC).", "r²SCAN single point, 2 runs (4 atoms, spin-polarised): 12 s (200 k-points) and 20 s (800 k-points, light settings) on 4 vCPUs (Intel Xeon).", "r²SCAN relaxation (4 atoms, 864 k-points, spin-polarised, 6 steps): 15 s on 4 vCPUs (Intel Xeon).", "r²SCAN relaxation, 3 runs (spin-polarised, 5 steps): from 11 s (8 atoms, 384 k-points) to 46 s (16 atoms, 192 k-points) on 16 vCPUs (Intel Xeon), summing to 80 s.", "r²SCAN single point, 9 runs (light settings): from 6 s (4 atoms, 800 k-points) to 37 s (16 atoms, 200 k-points, spin-polarised) on 4 vCPUs (Intel Xeon), summing to 2.5 min.", "r²SCAN single point, 4 runs (spin-polarised): from 10 s (8 atoms, 500 k-points, light settings) to 34 s (8 atoms, 2,250 k-points) on 16 vCPUs (Intel Xeon), summing to 97 s.", "r²SCAN single point with band energies (4 atoms, 4,500 k-points, bands at 336 k-points, spin-polarised): 31 s on 16 vCPUs (Intel Xeon).", "r²SCAN single point with density of states (4 atoms, 3,456 k-points, spin-polarised): 13 s on 16 vCPUs (Intel Xeon).", "r²SCAN+SOC single point with density of states (4 atoms, 3,456 k-points): 41 s on 16 vCPUs (Intel Xeon).", "Together these used 83 vCPU-minutes."]}}